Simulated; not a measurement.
{"title": "Co-reactant's ligand exchange, on α-cristobalite SiO₂(101) with 4.9 single silanols per nm²: first SbBr₃ binds at O–H and loses Br as HBr; and in this step H₂O replaces the grafted group's Br with OH, releasing HBr", "sort": "co-reactant's ligand exchange", "process": "Steps of this sort occur in a co-reactant's half-cycle of atomic layer deposition. These molecules and this surface are one of many combinations that were calculated for comparison, and need not be a working process.", "equation": "O–SbBr₂* + H₂O → O–SbBr(OH)* + HBr", "notation": "A star marks what is bound to the surface. The atoms before a grafted atom count the surface's hydrogens that its ligands have taken, and it may be bonded to more.", "surface": "α-cristobalite SiO₂(101) with 4.9 single silanols per nm², carrying the product of O–H* + SbBr₃ → O–SbBr₂* + HBr. Its Sb atom is bonded to one O of the face's own", "molecules": ["SbBr₃, antimony tribromide", "H₂O, water", "HBr, hydrogen bromide"], "series": [{"series": "on α-cristobalite SiO₂(101) with 4.9 single silanols per nm²: first MBr₃ binds at O–H and loses Br as HBr; and in this step H₂O replaces the grafted group's Br with OH, releasing HBr", "what_changes": "the central atom M", "here": "Sb"}, {"series": "on α-cristobalite SiO₂(101) with 4.9 single silanols per nm²: first SbL₃ binds at O–H and loses L as HL; and in this step H₂O replaces the grafted group's L with OH, releasing HL", "what_changes": "the ligand L", "here": "Br"}], "method": {"slab": "The slab was cut from the bulk crystal, with two sheets of tetrahedra. Its lowest layers are held at the bulk's places, and their cut bonds are capped with H. Its top was annealed with the learned potential PET-MAD-S 1.6, and r²SCAN+rVV10 then chose among several forms. The cell has r²SCAN+rVV10's own lattice constants. For this record DFT relaxed all but the 40 held atoms of the slab's 114 (Si₃₂SbH₁₅O₆₄Br₂), in a periodic cell of 12.86 by 12.86 Å at 99° (1.63 nm²) that is 25 Å high.", "dft": "Plane-wave PAW DFT in our DFT code, with a cutoff of 540 eV (around which the plane waves fade out), the Γ point alone, Gaussian smearing of 0.01 eV and a dipole correction. Each gas is one molecule in a box, at the same cutoff. Structures were converged on r²SCAN+rVV10's own forces, to 0.03 eV/Å unless a doubt says otherwise, by our optimiser, in which a learned potential only chooses the next point. Each energy is then a single point with a search for lower electronic states, magnetic ones included. The values in HSE06-D3(BJ), rev-vdW-DF2, RPBE and ωB97M-V are such single points on r²SCAN+rVV10's structures, and not those methods' own minima or saddles. RPBE has no dispersion term, so can put a state that dispersion binds, as it does a large adsorbed molecule, far too high. The values on a finer k-mesh are single points on the same structures. VASP 6.6.1 repeated r²SCAN+rVV10's single points, with its own PAW datasets and a cutoff of 600 eV.", "search": "Paths were searched with the potential PET-MAD (PET-MAD-S 1.6, learned from r²SCAN without spin), with D3(BJ) added. From 6 choices of reacting atoms it relaxed 198 poses with the bonds half made, tried to climb from 32 of them to saddles, and drove the bonds from 20 other starts, and found 32 paths, repeats included. The choices were of these sorts: at the grafted Sb, with the molecule's hydrogen going straight to the Br; at the grafted Sb, with the molecule's proton passed on by an OH bonded to one Si. A second learned potential made 166 further searches for saddles and relaxed 200 poses of the adsorbed gas. 4 of the lowest paths were then tried in DFT. The record gives one that runs downhill from the gas if there is one, and otherwise the lowest, preferring those without side reactions. Each saddle has a negative curvature in DFT, and was followed down on both sides. A lower path, or another reaction altogether, may exist. Any barrier between the gas and the path's start wasn't searched for in DFT.", "clusters": "A value “on a cluster” is the slab's in ωB97M-V, plus the named method's less ωB97M-V's on H7Br2O3SbSi, which is cut from each structure around the reacting atoms, with H on its 4 cut bonds. A gas is its own cluster. Those runs are our DFT code's, all-electron and scalar-relativistic, with the functionals in x2c-TZVPPall with added diffuse functions, and with no counterpoise correction. CCSD(T) is on restricted Hartree–Fock orbitals, with a frozen core and frozen natural orbitals, in x2c-TZVPPall, and MP2 adds the step to x2c-QZVPPall with diffuse functions, without extrapolating. Whatever the cluster leaves out, such as most of a molecule's binding by dispersion, stays the hybrid's. As a test of the cut, the change from r²SCAN+rVV10 to ωB97M-V in the barrier differs by 0.01 eV between cluster and slab, or 2% of that value.", "zero_point_terms": "They are harmonic, from the vibrations of 10 atoms at and around the reacting bonds, with all the others held. Each is for r²SCAN+rVV10's own states, and needn't suit a method whose value is between others.", "warnings": "The optimiser's points go through the program's interface for dynamics, which can warn of a trajectory's energy whenever the search jumps to an unrelated structure. A real change of electronic state at a given structure shows against its single point, and is then listed as a doubt."}, "known_errors": ["This sort of step missed our check against measurements. Against 4 measured apparent activation energies, of silanes with silica's OH and of water with Al–CH₃, with zero-point terms added, r²SCAN+rVV10 was off by 0.27 eV on average (31% of their mean size), and too low in 2. On the same structures the error was 0.26 eV (30%) in HSE06-D3(BJ), 0.28 eV (33%) in rev-vdW-DF2, 0.48 eV (56%) in RPBE. Of 5 differences over 0.3 eV between those cases, r²SCAN+rVV10 had the right sign in 3, and was off by 0.45 eV (55%) on average. One reference was measured in supercritical CO₂, and one is our slope through two measured rates. No barrier of a metal precursor, or on a nitride, was checked. As a rough test of energies, one molecule's ligand exchanges in r²SCAN+rVV10 released this share of a whole cycle's measured heat, which includes the film's condensation: 72% for Al₂O₃.", "In 97 random steps of this kind, searched with one potential, a second search with twice the tries found a path more than 0.1 eV lower, or one with no barrier, in 16, where barriers averaged 0.9 eV. Three slower ones hadn't ended, and neither search can find a mechanism that wasn't among its routes.", "On our structures, mostly of non-metals, VASP's single points repeated 133 of r²SCAN+rVV10's barriers to 0.008 eV on average (1% of their mean size), and 159 reaction energies to 0.012 eV (1%). A finer k-mesh moved such values by under 0.01 eV on average (under 1%), and by 0.17 eV at most.", "Energies are electronic ones, extrapolated to no smearing, with no zero-point, thermal or entropy terms and no spin–orbit coupling. They hold for this slab and coverage, and the slab's size wasn't varied for this case."], "doubts": ["Some of these results are doubtful; see the notes after them."], "reacting_bonds": {"site_and_mechanism": "at the grafted Sb, with the molecule's proton passed on by an OH bonded to one Si", "bonds_to_form": ["Sb112–O115", "H116–O104", "H108–Br113"], "bonds_to_break": ["O115–H116", "O104–H108"], "bonds_free_to_break_or_stay": ["Sb112–Br113"]}, "outcome": "One saddle was found on the path. The path's largest rise is from the adsorbed complex to the products apart.", "values": [{"quantity": "barrier", "definition": "The energy of the saddle less that of the adsorbed complex. The path itself starts 0.26 eV above the latter, and no barrier between those two was calculated.", "eV": {"r²SCAN+rVV10": 0.93, "CCSD(T) on a cluster": 1.03, "HSE06-D3(BJ)": 0.97, "rev-vdW-DF2": 0.86, "RPBE": 0.82, "ωB97M-V": 1.04, "r²SCAN+rVV10 on a finer k-mesh": 0.93, "r²SCAN+rVV10 in VASP": 0.93}, "agreement": "The slab's 4 methods with dispersion span 0.18 eV, or 19% of r²SCAN+rVV10's value.", "zero_point_term_to_add_eV": {"r²SCAN+rVV10": -0.13}}, {"quantity": "saddle's energy from the gas", "definition": "The energy of the saddle less that of the reactants apart. It's negative where the saddle lies below the gas's level.", "eV": {"r²SCAN+rVV10": 0.17, "CCSD(T) on a cluster": 0.37, "HSE06-D3(BJ)": 0.27, "rev-vdW-DF2": 0.2, "RPBE": 0.59, "ωB97M-V": 0.37, "r²SCAN+rVV10 on a finer k-mesh": 0.17, "r²SCAN+rVV10 in VASP": 0.16}, "agreement": "The slab's 4 methods with dispersion agree on the sign, and span 0.20 eV, or 118% of r²SCAN+rVV10's value. RPBE, without dispersion, has the same sign as r²SCAN+rVV10.", "zero_point_term_to_add_eV": {"r²SCAN+rVV10": -0.01}}, {"quantity": "reverse barrier", "definition": "The energy of the saddle less that of the path's end.", "eV": {"r²SCAN+rVV10": 0.01, "CCSD(T) on a cluster": 0.11, "HSE06-D3(BJ)": 0.02, "rev-vdW-DF2": 0.0, "RPBE": 0.1, "ωB97M-V": 0.1, "r²SCAN+rVV10 on a finer k-mesh": 0.01, "r²SCAN+rVV10 in VASP": 0.0}, "agreement": "The slab's 4 methods with dispersion span 0.10 eV.", "zero_point_term_to_add_eV": {"r²SCAN+rVV10": -0.01}}, {"quantity": "largest rise", "definition": "Each method's own largest rise from one state to a later one, between the reactants and the products, among the states that it calculated. In r²SCAN+rVV10 it's from the adsorbed complex to the products apart.", "eV": {"r²SCAN+rVV10": 1.28, "CCSD(T) on a cluster": 1.18, "HSE06-D3(BJ)": 1.33, "rev-vdW-DF2": 1.2, "RPBE": 0.82, "ωB97M-V": 1.21, "r²SCAN+rVV10 on a finer k-mesh": 1.28, "r²SCAN+rVV10 in VASP": 1.29}, "agreement": "The slab's 4 methods with dispersion span 0.13 eV, or 10% of r²SCAN+rVV10's value.", "zero_point_term_to_add_eV": {"r²SCAN+rVV10": -0.16}}, {"quantity": "adsorption energy", "definition": "The energy of the adsorbed complex less that of the reactants apart. It's negative where the gas binds, before it reacts. Only places near the reacting sites were searched.", "eV": {"r²SCAN+rVV10": -0.76, "CCSD(T) on a cluster": -0.65, "HSE06-D3(BJ)": -0.7, "rev-vdW-DF2": -0.67, "RPBE": -0.23, "ωB97M-V": -0.67, "r²SCAN+rVV10 on a finer k-mesh": -0.76, "r²SCAN+rVV10 in VASP": -0.77}, "agreement": "The slab's 4 methods with dispersion agree on the sign, and span 0.09 eV, or 12% of r²SCAN+rVV10's value. RPBE, without dispersion, has the same sign as r²SCAN+rVV10.", "zero_point_term_to_add_eV": {"r²SCAN+rVV10": 0.13}}, {"quantity": "reaction energy", "definition": "The energy of the products apart less that of the reactants apart. It's negative where the step releases energy. The surface after was relaxed from this path's end, and may not be in its lowest form.", "eV": {"r²SCAN+rVV10": 0.52, "CCSD(T) on a cluster": 0.53, "HSE06-D3(BJ)": 0.62, "rev-vdW-DF2": 0.53, "RPBE": 0.51, "ωB97M-V": 0.54, "r²SCAN+rVV10 on a finer k-mesh": 0.52, "r²SCAN+rVV10 in VASP": 0.52}, "agreement": "The slab's 4 methods with dispersion agree on the sign, and span 0.10 eV, or 19% of r²SCAN+rVV10's value. RPBE, without dispersion, has the same sign as r²SCAN+rVV10.", "zero_point_term_to_add_eV": {"r²SCAN+rVV10": -0.04}}, {"quantity": "reaction energy before anything leaves", "definition": "The energy of the path's end less that of the reactants apart.", "eV": {"r²SCAN+rVV10": 0.16, "CCSD(T) on a cluster": 0.26, "HSE06-D3(BJ)": 0.25, "rev-vdW-DF2": 0.2, "RPBE": 0.49, "ωB97M-V": 0.27, "r²SCAN+rVV10 on a finer k-mesh": 0.16, "r²SCAN+rVV10 in VASP": 0.15}, "agreement": "The slab's 4 methods with dispersion agree on the sign, and span 0.11 eV, or 69% of r²SCAN+rVV10's value. RPBE, without dispersion, has the same sign as r²SCAN+rVV10.", "zero_point_term_to_add_eV": {"r²SCAN+rVV10": 0.01}}, {"quantity": "desorption energy of what leaves", "definition": "The energy of the products apart less that of the path's end. It includes the surface's relaxation afterwards, and no barrier to it was searched for.", "eV": {"r²SCAN+rVV10": 0.36, "CCSD(T) on a cluster": 0.26, "HSE06-D3(BJ)": 0.38, "rev-vdW-DF2": 0.34, "RPBE": 0.02, "ωB97M-V": 0.27, "r²SCAN+rVV10 on a finer k-mesh": 0.36, "r²SCAN+rVV10 in VASP": 0.37}, "agreement": "The slab's 4 methods with dispersion agree on the sign, and span 0.11 eV, or 31% of r²SCAN+rVV10's value.", "zero_point_term_to_add_eV": {"r²SCAN+rVV10": -0.04}}], "rate_constants": {"about": "log₁₀ of rates in s⁻¹ over one saddle at one site, by harmonic transition-state theory. Each takes its method's energies, and r²SCAN+rVV10's quantum vibrations of the atoms that the zero-point terms cover, with those under 50 cm⁻¹ raised to that. The spread is that of the methods with dispersion. It isn't the whole error, since tunnelling, other paths, anharmonic motion and the other atoms' entropy are left out. None is given where a barrier is too low for the theory, or from a molecule that the method binds by under 3kT. They haven't been checked against measurements, and aren't rates of growth or etching.", "tables": [{"of": "From the gas over the saddle. It's for a free site and an ideal gas at 1 Torr, and holds while adsorbed molecules mostly desorb again. None is given where they would mostly fill the site. The products lie above this saddle, so the whole step can be far slower.", "rates": [{"celsius": 100, "log10_per_second": {"r²SCAN+rVV10": -0.5, "CCSD(T) on a cluster": -3.3, "HSE06-D3(BJ)": -1.9, "rev-vdW-DF2": -0.9, "RPBE": -6.2, "ωB97M-V": -3.3}, "spread_in_decades": 2.8}, {"celsius": 200, "log10_per_second": {"r²SCAN+rVV10": -0.2, "CCSD(T) on a cluster": -2.4, "HSE06-D3(BJ)": -1.3, "rev-vdW-DF2": -0.5, "RPBE": -4.7, "ωB97M-V": -2.4}, "spread_in_decades": 2.2}, {"celsius": 300, "log10_per_second": {"r²SCAN+rVV10": 0.0, "CCSD(T) on a cluster": -1.8, "HSE06-D3(BJ)": -0.9, "rev-vdW-DF2": -0.3, "RPBE": -3.7, "ωB97M-V": -1.8}, "spread_in_decades": 1.8}, {"celsius": 400, "log10_per_second": {"r²SCAN+rVV10": 0.1, "CCSD(T) on a cluster": -1.4, "HSE06-D3(BJ)": -0.6, "rev-vdW-DF2": -0.1, "RPBE": -3.0, "ωB97M-V": -1.4}, "spread_in_decades": 1.5}]}, {"of": "From the adsorbed complex over the saddle. The molecule can desorb instead, so this doesn't rank gases by how readily they react. The products lie above this saddle, so the whole step can be far slower.", "rates": [{"celsius": 100, "log10_per_second": {"r²SCAN+rVV10": 1.3, "CCSD(T) on a cluster": 0.0, "HSE06-D3(BJ)": 0.7, "rev-vdW-DF2": 2.2, "RPBE": 2.8, "ωB97M-V": -0.2}, "spread_in_decades": 2.4}, {"celsius": 200, "log10_per_second": {"r²SCAN+rVV10": 3.5, "CCSD(T) on a cluster": 2.5, "HSE06-D3(BJ)": 3.0, "rev-vdW-DF2": 4.2, "RPBE": null, "ωB97M-V": 2.3}, "spread_in_decades": 1.9}, {"celsius": 300, "log10_per_second": {"r²SCAN+rVV10": 5.0, "CCSD(T) on a cluster": 4.1, "HSE06-D3(BJ)": 4.6, "rev-vdW-DF2": 5.5, "RPBE": null, "ωB97M-V": 4.0}, "spread_in_decades": 1.5}, {"celsius": 400, "log10_per_second": {"r²SCAN+rVV10": 6.0, "CCSD(T) on a cluster": 5.2, "HSE06-D3(BJ)": 5.6, "rev-vdW-DF2": 6.4, "RPBE": null, "ωB97M-V": 5.1}, "spread_in_decades": 1.3}]}, {"of": "Backwards from the path's end over the saddle. The molecule can desorb instead, so this doesn't rank gases by how readily they react.", "rates": [{"celsius": 100, "log10_per_second": {"r²SCAN+rVV10": null, "CCSD(T) on a cluster": 10.6, "HSE06-D3(BJ)": null, "rev-vdW-DF2": null, "RPBE": null, "ωB97M-V": 10.8}}, {"celsius": 200, "log10_per_second": {"r²SCAN+rVV10": null, "CCSD(T) on a cluster": 10.8, "HSE06-D3(BJ)": null, "rev-vdW-DF2": null, "RPBE": null, "ωB97M-V": 11.0}}, {"celsius": 300, "log10_per_second": {"r²SCAN+rVV10": null, "CCSD(T) on a cluster": 11.0, "HSE06-D3(BJ)": null, "rev-vdW-DF2": null, "RPBE": null, "ωB97M-V": 11.1}}, {"celsius": 400, "log10_per_second": {"r²SCAN+rVV10": null, "CCSD(T) on a cluster": 11.1, "HSE06-D3(BJ)": null, "rev-vdW-DF2": null, "RPBE": null, "ωB97M-V": 11.2}}]}]}, "notes": ["A separate search over sites and conformers found no product of this equation alone that lies more than 0.05 eV below this path's."], "states": {"about": "All of these are r²SCAN+rVV10's, unless a key names another method. An atom's number is its place in the cell, and a bonded neighbour is any atom within about 1.3 times the sum of the covalent radii, which at a saddle can be a mere contact. Energies count from the surface before the step, with any arriving gas far away. An imaginary wavenumber is from DFT's curvature along a direction that the optimiser's model gave, so its size is a lower limit. Stiff vibrations are the harmonic ones above 1300 cm⁻¹, of the atoms around the reacting bonds alone. A slab's gap and edges are those of the whole thin slab at its k-points, surface states and underside included, so they aren't the material's own. Where a molecule has no bound empty level, its LUMO is a state of its box. The dipole is the whole cell's, and is positive where its positive end is on top.", "in_order": [{"state": "the surface before the step", "is": "a minimum", "lengths_Å": {"H108–Br113": 3.37, "O104–H108": 0.97, "Sb112–Br113": 2.52}, "stiff_vibrations_per_cm": [3744], "bonded_neighbours_Å": {"O104": "H108 0.97, Si81 1.63", "H108": "O104 0.97", "Sb112": "O98 1.93, Br113 2.52, Br114 2.58", "Br113": "Sb112 2.52"}, "bader_charges_e": {"O104": -1.46, "H108": 0.63, "Sb112": 1.71, "Br113": -0.49}, "gap_eV": {"r²SCAN+rVV10": 4.73, "HSE06-D3(BJ)": 5.39}, "band_edges_from_the_vacuum_eV": {"r²SCAN+rVV10": {"highest_filled": -7.33, "lowest_empty": -2.6}, "HSE06-D3(BJ)": {"highest_filled": -7.76, "lowest_empty": -2.37}}, "dipole_e_Å": -0.18}, {"state": "the arriving gas", "is": "a molecule of H₂O", "lengths_Å": {"O115–H116": 0.96}, "stiff_vibrations_per_cm": [1642, 3811, 3913], "bonded_neighbours_Å": {"O115": "H116 0.96, H117 0.96", "H116": "O115 0.96"}, "bader_charges_e": {"O115": -1.13, "H116": 0.57}, "homo_lumo_gap_eV": {"r²SCAN+rVV10": 7.22, "HSE06-D3(BJ)": 7.97}}, {"state": "the adsorbed complex", "is": "a minimum off the path, the lowest that was found with the gas whole, which may lie at another site", "energy_eV": -0.76, "lengths_Å": {"O115–H116": 0.98, "O115–Sb112": 2.48, "H116–O105": 1.87}, "stiff_vibrations_per_cm": [1659, 3507, 3587, 3770], "bonded_neighbours_Å": {"O105": "H109 0.97, Si82 1.63", "Sb112": "O98 1.95, O115 2.48, Br114 2.56, Br113 2.58", "O115": "H117 0.97, H116 0.98, Sb112 2.48", "H116": "O115 0.98"}, "bader_charges_e": {"O105": -1.45, "Sb112": 1.7, "O115": -1.23, "H116": 0.63, "sum over the atoms from the gas": 0.03}, "gap_eV": {"r²SCAN+rVV10": 4.1, "HSE06-D3(BJ)": 4.8}, "dipole_e_Å": -0.07}, {"state": "the path's start", "is": "a minimum", "energy_eV": -0.5, "lengths_Å": {"Sb112–O115": 2.14, "H116–O104": 1.68, "H108–Br113": 2.43, "O115–H116": 1.01, "O104–H108": 0.97, "Sb112–Br113": 2.62}}, {"state": "the saddle", "is": "a saddle", "energy_eV": 0.17, "lengths_Å": {"Sb112–O115": 1.96, "H116–O104": 1.0, "H108–Br113": 1.51, "O115–H116": 1.67, "O104–H108": 1.51, "Sb112–Br113": 3.2}, "angles_deg": {"H116–O115–Sb112": 112, "Br113–Sb112–O115": 79, "O115–H116–O104": 166, "H108–O104–H116": 93, "O104–H108–Br113": 159, "Sb112–Br113–H108": 83}, "imaginary_wavenumber_per_cm": 25, "stiff_vibrations_per_cm": [1328, 1632, 3088, 3452], "bonded_neighbours_Å": {"O104": "H116 1.00, Si81 1.64", "H108": "Br113 1.51", "Sb112": "O98 1.94, O115 1.96, Br114 2.63", "Br113": "H108 1.51", "O115": "H117 0.98, Sb112 1.96", "H116": "O104 1.00"}, "bader_charges_e": {"O104": -1.46, "H108": 0.36, "Sb112": 1.84, "Br113": -0.35, "O115": -1.24, "H116": 0.66}, "gap_eV": {"r²SCAN+rVV10": 4.68, "HSE06-D3(BJ)": 5.32}, "dipole_e_Å": -0.03}, {"state": "the path's end", "is": "a minimum", "energy_eV": 0.16, "lengths_Å": {"Sb112–O115": 1.96, "H116–O104": 0.99, "H108–Br113": 1.46, "O115–H116": 1.71, "O104–H108": 1.7, "Sb112–Br113": 3.54}, "stiff_vibrations_per_cm": [2093, 3237, 3463], "bonded_neighbours_Å": {"O104": "H116 0.99, Si81 1.63", "H108": "Br113 1.46", "Sb112": "O98 1.94, O115 1.96, Br114 2.58", "Br113": "H108 1.46", "O115": "H117 0.98, Sb112 1.96", "H116": "O104 0.99"}, "bader_charges_e": {"O104": -1.47, "H108": 0.29, "Sb112": 1.84, "Br113": -0.29, "O115": -1.24, "H116": 0.65}, "gap_eV": {"r²SCAN+rVV10": 4.63, "HSE06-D3(BJ)": 5.34}, "dipole_e_Å": -0.03}, {"state": "the surface after the step", "is": "a minimum", "lengths_Å": {"Sb112–O115": 1.94, "H116–O104": 0.98, "O115–H116": 1.83}, "stiff_vibrations_per_cm": [3457, 3522], "bonded_neighbours_Å": {"O104": "H116 0.98, Si81 1.61", "Sb112": "O98 1.93, O115 1.94, Br114 2.55", "O115": "H117 0.98, Sb112 1.94", "H116": "O104 0.98"}, "bader_charges_e": {"O104": -1.48, "Sb112": 1.83, "O115": -1.24, "H116": 0.64}, "gap_eV": {"r²SCAN+rVV10": 5.14, "HSE06-D3(BJ)": 5.87}, "band_edges_from_the_vacuum_eV": {"r²SCAN+rVV10": {"highest_filled": -7.76, "lowest_empty": -2.62}, "HSE06-D3(BJ)": {"highest_filled": -8.27, "lowest_empty": -2.4}}, "dipole_e_Å": 0.15}, {"state": "the leaving gas", "is": "a molecule of HBr", "lengths_Å": {"H108–Br113": 1.42}, "stiff_vibrations_per_cm": [2636], "bonded_neighbours_Å": {"H108": "Br113 1.42", "Br113": "H108 1.42"}, "bader_charges_e": {"H108": 0.13, "Br113": -0.13}, "homo_lumo_gap_eV": {"r²SCAN+rVV10": 6.8, "HSE06-D3(BJ)": 7.32}}]}, "structures": {"about": "Positions in Å of the reacting groups and the atoms that hold them, with the vacuum along +z. The slab is periodic in its plane, so two bonded atoms may be printed a cell apart. The minima and saddles are r²SCAN+rVV10's.", "the path's start": "Si81 5.10 12.30 12.80; O98 1.10 11.21 13.86; O104 4.81 11.79 14.32; H108 4.75 10.85 14.53; Sb112 1.20 11.16 15.79; Br113 3.24 9.52 15.91; Br114 -0.62 13.29 16.17; O115 2.63 12.73 15.58; H116 3.47 12.42 15.13; H117 2.27 13.52 15.08", "the saddle": "Si81 5.12 12.32 12.81; O98 1.22 11.17 13.89; O104 4.82 11.81 14.33; H108 4.69 10.61 15.26; Sb112 1.43 11.30 15.81; Br113 4.18 9.76 16.40; Br114 -0.62 12.89 16.18; O115 2.72 12.77 15.62; H116 4.09 12.30 14.80; H117 2.32 13.55 15.18", "the path's end": "Si81 5.11 12.30 12.81; O98 1.22 11.22 13.83; O104 4.84 11.75 14.31; H108 4.93 10.55 15.51; Sb112 1.51 11.24 15.74; Br113 4.60 9.82 16.74; Br114 -0.59 12.67 16.24; O115 2.73 12.76 15.63; H116 4.14 12.25 14.81; H117 2.33 13.52 15.17"}, "notes_on_the_results": {"doubts": ["Another proposed path, which might be lower, came to nothing in DFT. The path has a hump, at which no saddle was found.", "One of the potential's lowest adsorbed complexes reacted as DFT relaxed it, by this step or another, so there may be a way with no barrier, or a deeper well before the saddle."]}, "run_times": ["search for the lowest product with the learned potential PET-MAD and D3(BJ), 2 runs (116 to 117 atoms): 352 to 405 s each on 16 vCPUs (Intel Xeon).", "first guesses at the step's saddles with the learned potential PET-MAD and D3(BJ), 2 runs (116 to 117 atoms): 497 to 761 s each on 16 vCPUs (AMD EPYC).", "relaxations with a learned potential, and not DFT, 3 runs (114 to 117 atoms): 14 to 36 s each on one shared H100.", "checks of the proposed structures with the learned potential PET-MAD and D3(BJ), 3 runs (116 to 117 atoms): 50 to 322 s each on 8 vCPUs (AMD EPYC).", "r²SCAN+rVV10 relaxation in our DFT code, with the learned potential PET-MAD choosing the steps, 15 runs (112 to 117 atoms): 32 to 298 s each on 16 vCPUs (AMD EPYC, Intel Xeon).", "r²SCAN+rVV10 single point in our DFT code, with a search for lower electronic states, 19 runs (112 to 117 atoms): 43 to 228 s each on 16 vCPUs (AMD EPYC, AMD EPYC 9755, Intel Xeon).", "r²SCAN+rVV10 relaxation of a molecule in our DFT code, with the learned potential PET-MAD choosing the steps, 3 runs (2 to 4 atoms): 12 to 43 s each on 8 vCPUs (AMD EPYC, Intel Xeon).", "r²SCAN+rVV10 single point of a molecule in our DFT code, with a search for lower electronic states, 5 runs (2 to 4 atoms): 15 to 44 s each on 8 vCPUs (AMD EPYC, AMD EPYC 9755, Intel Xeon).", "search for the step's paths with the learned potential PET-MAD and D3(BJ) (117 atoms): 5,313 s on 16 vCPUs (AMD EPYC).", "searches for saddles and their ends with a learned potential, and not DFT, 3 runs (117 atoms): 37 to 480 s each on one shared H100.", "r²SCAN+rVV10 search for saddles and their ends in our DFT code, with the learned potential PET-MAD choosing the steps (117 atoms): 4,004 s on 16 vCPUs (Intel Xeon).", "rev-vdW-DF2 single point of a molecule in our DFT code, with a search for lower electronic states, 2 runs (2 to 3 atoms): 11 to 33 s each on 8 vCPUs (AMD EPYC, Intel Xeon).", "RPBE single point of a molecule in our DFT code, with a search for lower electronic states, 2 runs (2 to 3 atoms): 6 s each on 8 vCPUs (AMD EPYC).", "HSE06-D3(BJ) single point of a molecule in our DFT code, with a search for lower electronic states, 2 runs (2 to 3 atoms): 12 to 32 s each on 8 vCPUs (AMD EPYC, Intel Xeon).", "ωB97M-V single point of a molecule in our DFT code, with a search for lower electronic states, 2 runs (2 to 3 atoms): 34 to 80 s each on 8 vCPUs (AMD EPYC, Intel Xeon).", "rev-vdW-DF2 single point in our DFT code, with a search for lower electronic states (114 atoms): 99 s on 16 vCPUs (Intel Xeon).", "RPBE single point in our DFT code, with a search for lower electronic states (114 atoms): 36 s on 16 vCPUs (Intel Xeon).", "HSE06-D3(BJ) single point in our DFT code, with a search for lower electronic states (114 atoms): 273 s on 16 vCPUs (AMD EPYC 9755).", "ωB97M-V single point in our DFT code, with a search for lower electronic states (114 atoms): 34 s on one H100.", "rev-vdW-DF2 single points on 4 structures in our DFT code, with a search for lower electronic states (117 atoms): 305 s on 16 vCPUs (Intel Xeon).", "RPBE single points on 4 structures in our DFT code, with a search for lower electronic states (117 atoms): 311 s on 16 vCPUs (Intel Xeon).", "HSE06-D3(BJ) single points on 4 structures in our DFT code, with a search for lower electronic states (117 atoms): 68 s on one H100.", "ωB97M-V single points on 4 structures in our DFT code, with a search for lower electronic states (117 atoms): 122 s on one H100.", "r²SCAN+rVV10 single points on 4 structures in our DFT code, with a search for lower electronic states (117 atoms): 1,306 s on 16 vCPUs (Intel Xeon).", "r²SCAN+rVV10 force constants by finite differences in our DFT code, 5 runs (114 to 117 atoms): 422 to 1,028 s each on 16 vCPUs (AMD EPYC, Intel Xeon).", "r²SCAN+rVV10 force constants by finite differences in our DFT code, 2 runs (2 to 3 atoms): 24 to 35 s each on 8 vCPUs (AMD EPYC).", "single points of a molecule or a capped cluster in HSE06-D3(BJ), ωB97M-V, r²SCAN+rVV10, in a triple-zeta basis, in our DFT code, 7 runs (2 to 14 atoms): 4 to 44 s each on 8 vCPUs (AMD EPYC, Intel Xeon).", "CCSD(T) of a molecule or a capped cluster in a triple-zeta basis, with MP2 in a quadruple-zeta one, in our DFT code, 5 runs (11 to 14 atoms): 42 to 123 s each on 16 vCPUs (AMD EPYC, AMD EPYC 9755, Intel Xeon).", "CCSD(T) of a molecule or a capped cluster in a triple-zeta basis, with MP2 in a quadruple-zeta one, in our DFT code, 2 runs (2 to 3 atoms): 4 to 13 s each on 8 vCPUs (AMD EPYC, Intel Xeon)."]}